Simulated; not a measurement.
{"step": "cyclo[C(CH2CH3)CH2CH2CHCH]* → EtCpH* + H*", "abbreviations": {"EtCpH": "1-ethylcyclopentadiene, C7H10"}, "face": "IrSi(011)", "about": "Part of a network of reactions for the thermal atomic layer deposition of IrSi on itself. The slab was cut from the crystal at rev-vdW-DF2's lattice (a = 5.556, b = 3.295, c = 6.265 Å), and is 7.4 Å thick, with its lowest 50% of atoms held and Si outermost. In rev-vdW-DF2 it had the lowest surface energy, by only 1 to 3%, of 38 endings of 9 low-index faces that aren't polar, each in its smallest cell, at chemical potentials midway between those of the film's equilibria with its two neighbouring solids. In rev-vdW-DF2's tests of this slab with Cl, CO and an adatom, a finer k-mesh than the energies' moved an energy of adsorption by up to 0.03 eV (1.6%), and more held layers by 0.07 eV (4.1%), where the percentages are of those energies' mean size.", "method": "Plane-wave PAW DFT in our DFT code. rev-vdW-DF2 made the structures and vibrations, from starts that learned potentials proposed, and r²SCAN+rVV10, optB88-vdW and RPBE are single points on those structures. optB88-vdW is close kin to rev-vdW-DF2, so their agreement shows little, and RPBE has no dispersion, so it binds large fragments too weakly. A star marks what is adsorbed. Each fragment is alone in its cell on a clean face, where a film that grows is crowded and rough. Energies are electronic, with no zero-point energy unless they say so. The slab is Ir48Si48, with its lowest 48 atoms held, in a cell of 1.57 nm² by 25 Å, with a dipole correction. Its k-mesh is 2×2 shifted for structures and 2×2 shifted for energies, which are extrapolated from a Gaussian smearing of 0.2 eV. Each energy had a search for lower electronic states. rev-vdW-DF2's also tested for a magnet, and the other methods have spin only where it found one. Wavenumbers are with the slab held still, so by the reduced mass the stretch of a bond to one of its atoms is too low, by up to about half where that atom is much the lighter. Reactants and products are each at their lowest found, and apart, from runs that aren't among those timed here. Atoms count as bonded within 1.22 times the sum of their covalent radii plus 0.1 Å, and hollows of different stacking aren't told apart.", "search": "The learned potential PET-MAD began 18 scans and 40 guesses with the bonds half made, and refined the lowest, which it also tried at 24 other places. Another learned potential climbed from 32 copies of the lowest tops. DFT tried 4 of the lowest paths, and a lower one may exist. Moves between sites and conformers are taken to be faster than the step. One calculator jumped between all these structures, which is the likely cause of any warning on its trajectory's energy.", "known_errors": ["Against 15 barriers of small molecules on Ru, Rh, Ir and NiAl, derived from measurements (three are those of functionals that match molecular beams, one of them RPBE), the mean absolute error was 0.41 eV (46% of the mean size) in rev-vdW-DF2, 0.50 (55%) in r²SCAN+rVV10, 0.35 (39%) in optB88-vdW and 0.16 (18%) in RPBE. On average rev-vdW-DF2 put the 7 from the gas 0.56 eV (77%) too low, the 5 splittings on the surface 0.29 eV (31%) too low and the 3 recombinations 0.28 eV (22%) too high. In rev-vdW-DF2, 29 differences between them of over 0.2 eV (0.87 on average) were 58% off, and 86% had the right sign. So rev-vdW-DF2 missed our pass mark (0.2 eV and 25%, with differences under 50% off and 85% right in sign). RPBE met it. Trends between faces are barely tested. No measured case had a halogen, a precursor or a large ligand, or was on Mo or a silicide.", "A random 162 steps were searched again on PET-MAD alone, about three times as hard and from another seed. In rev-vdW-DF2 its top was over 0.1 eV lower (about 14% of a typical barrier) in 24, and that much higher in 11. Only 10 of the lower ones were converged saddles that lead to the products, and those were at most 0.5 eV lower.", "As a test of the program alone, VASP made r²SCAN+rVV10 single points on the same structures for 1099 steps of smaller fragments without spin. Its barriers differed from our DFT code's by a mean 0.004 eV (0.6% of their mean size), and by at most 0.03."], "outcome": "The top is a saddle that was converged on DFT's forces, with a negative curvature along its mode. DFT relaxations from its two sides gave the structures before and after it. Those could stop at 0.05 eV/Å, so either may be a shelf and no true minimum.", "top_above_the_reactants_eV": {"rev-vdW-DF2": 1.09, "r²SCAN+rVV10": 1.08, "optB88-vdW": 1.22, "RPBE": 1.28, "range": "0.20 eV, 17% of their mean size (0.14 eV without RPBE)"}, "reaction_energy_eV": {"rev-vdW-DF2": 0.04, "r²SCAN+rVV10": -0.09, "optB88-vdW": 0.14, "RPBE": 0.18, "range": "0.27 eV, 240% of their mean size (0.23 eV without RPBE)", "signs": "differ"}, "rates": {"about": "By transition-state theory, at kT/h over the highest in free energy of the top and the two sides, with no tunnelling, diffusion or count of equivalent paths. Where two fragments meet, a constant is per site, and is to be multiplied by both coverages. The adsorbate's atoms vibrate harmonically on a rigid slab, with imaginary modes and those under 50 cm⁻¹ raised to that, which understates the entropy of what is loosely bound.", "°C": [200, 300, 400], "forward": {"rev-vdW-DF2_zero_point_change_to_the_top_eV": -0.19, "rev-vdW-DF2_prefactor_over_the_top_at_300_°C_per_s": "6.6e+12", "log10_rate_constant_per_s": {"rev-vdW-DF2": [3.2, 4.9, 6.2], "r²SCAN+rVV10": [3.3, 5.0, 6.2], "optB88-vdW": [1.8, 3.8, 5.2], "RPBE": [1.1, 3.2, 4.7], "range": [2.2, 1.8, 1.5], "range_without_RPBE": [1.5, 1.2, 1.0]}}, "backward": {"rev-vdW-DF2_zero_point_change_to_the_top_eV": -0.07, "rev-vdW-DF2_prefactor_over_the_top_at_300_°C_per_s": "4.4e+12", "log10_rate_constant_per_s": {"rev-vdW-DF2": [2.2, 4.0, 5.3], "r²SCAN+rVV10": [0.9, 3.0, 4.4], "optB88-vdW": [1.9, 3.8, 5.1], "RPBE": [1.7, 3.6, 5.0], "range": [1.3, 1.0, 0.9], "range_without_RPBE": [1.3, 1.0, 0.9]}}}, "in_rev-vdW-DF2": {"apart": {"cyclo[C(CH2CH3)CH2CH2CHCH]*": "C to 1 Si (×2); C to 1 Ir", "EtCpH*": "C to 1 Si (×2); C to 1 Ir (×2)", "H*": "H to 1 Ir"}, "along_the_path": {"before": {"eV_against_the_top_on_the_structures_mesh": -1.01, "parting_C13–H14_Å": 1.1, "bonded": "C to 1 Si (×2); C to 1 Ir"}, "top": {"eV_against_the_top_on_the_structures_mesh": 0.0, "parting_C13–H14_Å": 1.77, "bonded": "C to 1 Si (×2); C to 1 Ir; H to 1 Ir"}, "after": {"eV_against_the_top_on_the_structures_mesh": -1.09, "parting_C13–H14_Å": 2.88, "bonded": "C to 1 Si (×2); C to 1 Ir (×2); H to 1 Ir"}}, "at_the_top": {"bonds_to_the_slab_Å": {"C8–Si(s)": [1.93], "C9–Ir(s)": [2.21], "C11–Si(s)": [2.02], "H14–Ir(s)": [1.67]}, "own_bonds_Å": {"C1–C5": 1.53, "C5–C8": 1.53, "C8–C9": 1.54, "C9–C11": 1.52, "C11–C13": 1.43, "C8–C16": 1.55, "C13–C16": 1.5}, "bader_charge_e": -0.99, "bader_charges_e": {"C1": 0.02, "C5": 0.06, "C8": -0.57, "C9": -0.11, "C11": -0.47, "C13": -0.04, "C16": 0.03}, "work_function_eV": {"clean": 4.95, "with_it": 4.33}, "d_band_centre_of_the_bonded_atoms_when_clean_eV": -2.11, "largest_move_of_a_slab_atom_Å": 0.25, "wavenumbers_cm-1": "387i 61 106 120 160 174 230 253 275 364 427 489 509 596 641 677 747 760 780 797 808 889 903 924 939 947 1004 1025 1061 1069 1116 1135 1200 1226 1247 1264 1308 1330 1358 1395 1424 1443 1445 1553 2819 2878 2914 2933 2948 2990 2997 3006 3008 3084", "structure_Å": "C1 0.00 0.00 3.08; H2 -0.76 0.41 3.76; H3 0.10 0.68 2.22; H4 0.96 -0.01 3.61; C5 -0.36 -1.41 2.61; H6 0.43 -1.79 1.94; H7 -0.39 -2.09 3.48; C8 -1.71 -1.51 1.88; C9 -2.06 -2.97 1.50; H10 -1.33 -3.72 1.81; C11 -3.49 -3.21 1.93; H12 -3.75 -4.14 2.46; C13 -4.03 -1.96 2.36; H14 -4.32 -1.20 0.79; H15 -5.05 -1.83 2.72; C16 -2.92 -1.00 2.69; H17 -3.17 0.06 2.51; H18 -2.73 -1.10 3.78; Si(s) -1.78 -0.81 0.09; Ir(s) -2.04 -3.23 -0.70; Si(s) -4.30 -3.48 0.10; Ir(s) -4.04 -1.17 -0.86"}}, "run_times": ["a search for a fragment's poses with the learned potential PET-MAD (114 atoms): 832 s on 16 vCPUs (Intel Xeon).", "a search for a step's saddles with the learned potential PET-MAD (114 atoms): 1,034 s on 16 vCPUs (AMD EPYC).", "rev-vdW-DF2 search for a saddle and its ends in our DFT code, with the learned potential PET-MAD choosing the steps, 2 runs (114 atoms): 957 to 2,078 s each on 16 vCPUs (AMD EPYC, Intel Xeon).", "rev-vdW-DF2 relaxation of a slab in our DFT code (96 atoms): 55 s on 16 vCPUs (AMD EPYC).", "rev-vdW-DF2 single point on a slab in our DFT code, with a search for lower electronic states, 3 runs (96 to 114 atoms): 29 to 270 s each on 16 vCPUs (AMD EPYC).", "r²SCAN+rVV10 single point on a slab in our DFT code, with a search for lower electronic states, 2 runs (96 to 114 atoms): 116 to 314 s each on 16 vCPUs (AMD EPYC, Intel Xeon).", "optB88-vdW single point on a slab in our DFT code, with a search for lower electronic states, 2 runs (96 to 114 atoms): 31 to 43 s each on 16 vCPUs (AMD EPYC).", "RPBE single point on a slab in our DFT code, with a search for lower electronic states, 2 runs (96 to 114 atoms): 21 to 40 s each on 16 vCPUs (AMD EPYC).", "searches for saddles and their ends with a learned potential, and not DFT (114 atoms): 28 s on one shared H100.", "rev-vdW-DF2 force constants of an adsorbate by finite differences in our DFT code, 3 runs (114 atoms): 750 to 1,558 s each on 16 vCPUs (AMD EPYC, Intel Xeon)."]}